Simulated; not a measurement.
{"material": "amorphous SiO₂/largely crystalline HfO₂ with an oxide layer of 50% Lu and 50% Pm", "family": "dipole layers between amorphous silica and largely crystalline hafnia", "design": {"dopant": "Lu", "codopant": "Pm", "share": 50}, "added_cations_1e14_per_cm2": {"Lu": 3.63, "Pm": 3.63}, "method": "Learned potentials made this structure. NEP89 quenched the two films, and PET-MAD relaxed them, and then, with every mass set to 25 u, melted the middle of the stack at 5000 K, held it at 3200 K for 4.5 ps, cooled it to 1400 K in 9 ps and then to 100 K, and relaxed it. r²SCAN in our DFT code at 500 eV (PAW, Γ point, dipole correction) then relaxed it for up to 12 steps, towards 0.12 eV/Å. Atoms tagged 0 stayed where the potentials put them, and those tagged 2 moved as one body. The undoped stacks' and crystalline oxides' values were calculated beforehand in our DFT code, with the same PAW files. A threshold shift is the vacuum step of a blank, which is the same stack with a layer of HfO₂, less this stack's. The learned potential is poor for open 4f shells, so it melted La in place of Pm, and only the DFT relaxation tells the two apart. There Pm is trivalent, with its 4f electrons held in the core, so their levels are left out of the gap.", "check_against_measurements": "This method missed its check: for six elements, differences between mean shifts were 0.32 V off, where 0.25 was allowed and predicting no change gives 0.44. That supports a large change's direction, and not its size. The other quantities are unchecked. No measured shift was compared for Lu. No measured shift was compared for Pm.", "limits": "There is no silicon channel, gate metal or fixed charge, and the layer was put at the interface by hand. The potentials have no explicit long-range electrostatics. PET-MAD's energies favour large dipoles more than r²SCAN's do, so it probably exaggerates differences between layers. The slab's free faces can set its gap. The melt's height is fixed by an assumed volume for each oxide, which the added thickness mostly repeats.", "note": "This is one small glass. Its step scatters from glass to glass by 0.6 to 1.2 V, depending on the layer, so only the mean of many is a prediction. A state's shares are as our DFT code divides it among the atoms, and another division would give other shares.", "caution": "Some of these results are doubtful; see the notes after them.", "zero_of_the_shifts": "The blank only adds HfO₂ to HfO₂, which should shift nothing, yet its vacuum step lies 0.26 ± 0.05 V from that of the stack with no layer, for an unknown cause. So the zero of these shifts is unsure by about that much, and those from the blank were mostly more negative than the measured ones.", "threshold_shift_of_all_cells_V": {"mean": -0.48, "standard_error": 0.073, "cells": 127, "mean_from_the_stack_with_no_layer": -0.215}, "r2SCAN": {"vacuum_step_hafnia_less_silica_eV": -0.172, "slab_gap_eV": 4.395, "highest_filled_state_shares": {"Si": 0.0, "O": 0.95, "Hf": 0.04, "Pm": 0.0, "Lu": 0.0}, "lowest_empty_state_shares": {"Si": 0.07, "O": 0.55, "Hf": 0.28, "Pm": 0.08, "Lu": 0.03}, "threshold_shift_V": -1.97, "largest_force_left_eV_per_angstrom": 0.536, "dopants": {"Lu": {"effective_coordination_number": 5.29, "oxygen_bond_angstrom": 2.209, "share_of_its_oxygens_on_Si": 0.44, "share_of_its_oxygens_on_Hf": 0.5}, "Pm": {"effective_coordination_number": 6.03, "oxygen_bond_angstrom": 2.402, "share_of_its_oxygens_on_Si": 0.43, "share_of_its_oxygens_on_Hf": 0.57}}, "Si_O_Si_bridges": 42, "oxygens_on_one_Si": 12, "O_O_bonds": 0}, "structure_from_the_learned_potentials": {"cell_angstrom": [10.5, 10.5, 29.0], "elements": "Si Si O O O Si O Si Si O O Si O O Si O O O O O O Si O O Si Si Si Si O O O Si O O O O Si O Si O O O O O Si O O O Si O O Si O Si O O Si O O O Si O Si O O O O O Si O Si O Hf O Hf O O O O O O O O O Hf Hf Hf Hf O O O O O O O Hf Hf Hf O O O O O Hf Hf O O O O Hf O Hf O O O Hf O Hf Hf O Hf O O Hf O O O O Hf Hf Hf O Hf O O O O O Hf O Hf O O O Pm Lu O O O O Lu O Pm O O Lu O O O Lu O Pm O Pm", "tags": "11010011101110000100101101000010011000100000001101111100010111110011101111111111112121212122211211222122222122221212212212121221212111212111122211111111111111111111", "positions_angstrom": [[9.473, 6.684, 11.857], [5.722, 7.511, 9.386], [6.332, 1.3, 5.1], [3.538, 4.112, 12.374], [5.314, 8.679, 8.307], [4.929, 1.329, 5.954], [5.346, 1.227, 11.689], [8.311, 4.118, 10.481], [1.301, 0.341, 12.424], [9.841, 3.925, 6.827], [6.988, 4.12, 11.367], [6.34, 0.073, 12.35], [1.206, 3.373, 11.406], [1.359, 10.039, 5.347], [8.41, 9.022, 7.294], [3.289, 8.158, 5.527], [5.456, 6.79, 6.323], [9.155, 5.489, 10.819], [3.045, 9.826, 7.54], [9.927, 9.384, 6.865], [4.481, 6.654, 9.932], [8.284, 3.799, 7.289], [3.474, 2.55, 10.307], [9.591, 9.159, 16.574], [10.483, 0.13, 5.992], [1.277, 7.781, 13.231], [7.74, 1.018, 5.874], [6.879, 6.454, 7.018], [4.402, 2.863, 6.034], [0.426, 1.409, 6.862], [0.518, 0.943, 11.066], [3.821, 6.833, 6.306], [3.861, 0.31, 5.263], [6.623, 3.042, 15.738], [8.501, 6.682, 13.173], [8.003, 7.577, 6.689], [0.567, 2.962, 7.253], [3.082, 6.84, 7.784], [0.252, 2.462, 10.456], [7.867, 2.301, 6.861], [8.279, 9.181, 8.886], [9.19, 0.723, 5.121], [6.716, 6.516, 8.637], [3.444, 5.372, 5.68], [4.472, 10.071, 8.313], [1.948, 3.514, 6.679], [6.95, 1.071, 13.521], [4.118, 10.48, 9.828], [2.856, 9.693, 5.909], [7.814, 5.362, 18.011], [9.23, 2.814, 10.84], [3.466, 5.785, 8.982], [6.599, 8.011, 10.664], [8.08, 2.651, 16.362], [8.104, 3.951, 8.88], [0.556, 2.949, 8.871], [3.469, 4.04, 6.629], [1.316, 9.204, 12.42], [7.447, 10.14, 6.656], [0.83, 0.82, 13.913], [7.463, 0.256, 14.891], [2.869, 0.731, 12.127], [2.71, 3.825, 11.048], [0.54, 6.671, 12.277], [3.98, 4.497, 8.134], [5.157, 0.792, 7.487], [2.491, 5.117, 10.067], [7.527, 10.267, 11.258], [3.885, 1.12, 10.952], [7.414, 4.981, 6.593], [7.984, 8.944, 10.451], [9.183, 8.121, 11.108], [7.611, 6.582, 19.676], [0.225, 5.821, 17.883], [5.97, 9.455, 18.754], [0.623, 2.964, 18.116], [9.355, 8.028, 20.195], [7.918, 2.678, 18.0], [1.59, 4.902, 15.549], [3.903, 3.054, 15.112], [5.697, 5.65, 19.449], [9.404, 2.89, 20.164], [2.451, 9.724, 23.891], [5.946, 8.063, 20.28], [2.449, 3.04, 22.366], [4.548, 1.482, 16.232], [5.948, 8.288, 22.372], [0.578, 6.807, 19.75], [4.199, 6.885, 21.886], [1.221, 0.369, 17.607], [9.451, 9.72, 23.896], [7.699, 9.407, 22.079], [2.448, 1.663, 23.838], [4.307, 8.199, 18.267], [2.521, 2.819, 20.248], [4.201, 0.374, 23.463], [9.275, 9.329, 18.525], [7.684, 1.553, 19.77], [2.45, 6.914, 23.841], [0.7, 9.407, 22.076], [0.702, 6.886, 21.885], [4.394, 2.721, 17.874], [0.699, 4.157, 22.073], [5.949, 3.04, 22.366], [7.7, 0.373, 23.464], [2.447, 4.472, 23.892], [7.698, 6.887, 21.885], [6.009, 2.794, 20.2], [4.198, 1.636, 21.882], [7.7, 5.623, 23.465], [0.702, 1.635, 21.88], [9.45, 3.039, 22.366], [7.594, 0.089, 18.308], [5.951, 4.468, 23.895], [5.885, 0.324, 20.15], [4.199, 5.624, 23.467], [7.701, 1.635, 21.881], [1.992, 6.332, 16.928], [0.7, 5.623, 23.464], [9.45, 6.91, 23.839], [0.861, 1.628, 19.636], [4.2, 4.158, 22.078], [2.471, 8.088, 20.267], [9.45, 8.289, 22.37], [0.702, 8.398, 18.554], [4.203, 9.41, 22.074], [9.45, 1.659, 23.834], [9.43, 5.545, 20.028], [2.451, 8.29, 22.369], [4.246, 1.705, 19.716], [0.7, 0.374, 23.462], [7.572, 8.073, 18.29], [2.505, 9.436, 18.506], [8.178, 9.486, 14.274], [5.949, 9.718, 23.9], [2.592, 5.961, 18.844], [9.45, 4.47, 23.893], [4.366, 0.195, 18.04], [9.468, 4.218, 18.459], [9.665, 0.415, 19.712], [4.163, 6.861, 19.808], [5.951, 1.658, 23.833], [7.7, 4.158, 22.076], [5.947, 6.909, 23.841], [5.608, 4.692, 17.303], [0.926, 9.82, 15.661], [5.592, 9.282, 12.949], [9.359, 3.63, 16.188], [0.326, 7.996, 14.537], [2.748, 7.276, 13.721], [8.702, 7.755, 15.264], [3.192, 0.233, 15.548], [1.084, 2.717, 15.882], [6.066, 0.088, 15.754], [2.279, 8.323, 16.524], [6.433, 7.21, 13.082], [2.506, 0.353, 19.892], [8.51, 1.224, 15.692], [6.534, 7.534, 15.159], [3.335, 5.177, 14.255], [5.381, 5.542, 13.672], [4.406, 8.547, 15.352], [3.916, 6.075, 16.227], [5.833, 3.382, 13.142]]}, "structure_after_r2SCAN": {"cell_angstrom": [10.5, 10.5, 29.0], "elements": "Si Si O O O Si O Si Si O O Si O O Si O O O O O O Si O O Si Si Si Si O O O Si O O O O Si O Si O O O O O Si O O O Si O O Si O Si O O Si O O O Si O Si O O O O O Si O Si O Hf O Hf O O O O O O O O O Hf Hf Hf Hf O O O O O O O Hf Hf Hf O O O O O Hf Hf O O O O Hf O Hf O O O Hf O Hf Hf O Hf O O Hf O O O O Hf Hf Hf O Hf O O O O O Hf O Hf O O O Pm Lu O O O O Lu O Pm O O Lu O O O Lu O Pm O Pm", "tags": "11010011101110000100101101000010011000100000001101111100010111110011101111111111112121212122211211222122222122221212212212121221212111212111122211111111111111111111", "positions_angstrom": [[9.518, 6.859, 11.85], [5.719, 7.507, 9.397], [6.332, 1.3, 5.1], [3.719, 4.401, 12.022], [5.314, 8.679, 8.307], [4.929, 1.329, 5.954], [5.295, 1.41, 11.588], [8.36, 4.341, 10.441], [1.246, 0.66, 12.327], [9.841, 3.925, 6.827], [7.008, 4.434, 11.242], [6.296, 0.264, 12.266], [1.265, 3.432, 11.406], [1.359, 10.039, 5.347], [8.41, 9.022, 7.294], [3.289, 8.158, 5.527], [5.456, 6.79, 6.323], [9.251, 5.699, 10.736], [3.045, 9.826, 7.54], [9.927, 9.384, 6.865], [4.477, 6.633, 9.92], [8.284, 3.799, 7.289], [3.402, 2.601, 10.147], [9.752, 9.906, 16.146], [10.483, 0.13, 5.992], [1.278, 8.011, 13.248], [7.74, 1.018, 5.874], [6.879, 6.454, 7.018], [4.402, 2.863, 6.034], [0.426, 1.409, 6.862], [0.427, 1.054, 10.957], [3.821, 6.833, 6.306], [3.861, 0.31, 5.263], [6.656, 3.471, 15.213], [8.639, 6.776, 13.199], [8.003, 7.577, 6.689], [0.567, 2.962, 7.253], [3.082, 6.84, 7.784], [0.228, 2.605, 10.452], [7.867, 2.301, 6.861], [8.279, 9.181, 8.886], [9.19, 0.723, 5.121], [6.716, 6.516, 8.637], [3.444, 5.372, 5.68], [4.472, 10.071, 8.313], [1.948, 3.514, 6.679], [6.891, 1.305, 13.393], [4.132, 10.504, 9.811], [2.856, 9.693, 5.909], [8.067, 6.38, 17.224], [9.262, 3.058, 10.906], [3.455, 5.799, 8.958], [6.574, 8.076, 10.654], [8.186, 3.24, 15.778], [8.104, 3.951, 8.88], [0.556, 2.949, 8.871], [3.469, 4.04, 6.629], [1.058, 9.592, 12.779], [7.447, 10.14, 6.656], [0.887, 1.468, 13.675], [7.582, 0.562, 14.749], [2.824, 0.773, 11.961], [2.714, 3.915, 10.891], [0.611, 6.996, 12.167], [3.98, 4.497, 8.134], [5.157, 0.792, 7.487], [2.339, 5.17, 9.908], [7.439, 10.414, 11.146], [3.862, 1.216, 10.837], [7.414, 4.981, 6.593], [7.921, 9.047, 10.442], [9.121, 8.313, 11.175], [7.737, 7.587, 19.069], [0.218, 6.843, 17.261], [6.176, 10.459, 18.105], [0.716, 3.944, 17.516], [9.45, 9.039, 19.611], [8.06, 3.614, 17.38], [1.693, 5.399, 15.053], [3.911, 3.459, 14.559], [5.875, 6.674, 18.643], [9.53, 3.955, 19.571], [2.635, 10.809, 23.266], [6.137, 9.06, 19.632], [2.633, 4.125, 21.74], [4.768, 2.17, 15.82], [6.133, 9.374, 21.746], [0.74, 7.777, 19.144], [4.383, 7.97, 21.26], [1.334, 1.266, 16.827], [9.635, 10.805, 23.271], [7.883, 10.492, 21.453], [2.633, 2.749, 23.213], [4.541, 9.157, 17.576], [2.704, 3.908, 19.632], [4.385, 1.46, 22.838], [9.511, 10.359, 18.05], [7.823, 2.559, 19.205], [2.634, 7.999, 23.216], [0.884, 10.492, 21.45], [0.886, 7.971, 21.259], [4.666, 3.657, 17.254], [0.883, 5.242, 21.448], [6.134, 4.126, 21.74], [7.885, 1.458, 22.839], [2.631, 5.557, 23.267], [7.882, 7.972, 21.26], [6.196, 3.859, 19.604], [4.382, 2.721, 21.256], [7.884, 6.709, 22.839], [0.886, 2.72, 21.255], [9.634, 4.125, 21.74], [7.842, 1.053, 17.824], [6.135, 5.554, 23.27], [6.084, 1.361, 19.527], [4.383, 6.709, 22.841], [7.885, 2.721, 21.256], [1.963, 7.015, 16.244], [0.884, 6.708, 22.838], [9.634, 7.996, 23.213], [1.029, 2.701, 19.108], [4.384, 5.243, 21.452], [2.817, 9.217, 19.635], [9.634, 9.375, 21.744], [0.886, 9.481, 18.158], [4.387, 10.495, 21.449], [9.634, 2.745, 23.209], [9.538, 6.545, 19.401], [2.635, 9.375, 21.743], [4.431, 2.771, 19.115], [0.885, 1.46, 22.836], [7.8, 8.999, 17.624], [2.715, 10.439, 17.874], [8.097, 9.664, 14.188], [6.133, 10.803, 23.274], [2.561, 6.998, 18.334], [9.634, 5.555, 23.268], [4.495, 1.185, 17.655], [9.59, 5.147, 17.868], [9.883, 1.481, 19.179], [4.304, 7.829, 19.127], [6.135, 2.743, 23.208], [7.884, 5.243, 21.45], [6.131, 7.994, 23.215], [5.913, 5.652, 16.498], [1.035, 10.341, 15.195], [5.58, 9.479, 12.902], [9.409, 4.208, 15.392], [0.503, 7.976, 14.683], [2.837, 7.686, 13.506], [8.767, 8.07, 15.631], [3.569, 0.673, 15.226], [1.051, 3.28, 15.347], [6.273, 0.464, 15.773], [2.406, 9.002, 16.134], [6.653, 7.453, 13.192], [2.583, 1.429, 19.214], [8.615, 1.746, 15.269], [6.583, 7.675, 15.251], [3.474, 5.563, 13.889], [5.594, 5.73, 13.631], [4.532, 9.056, 15.161], [3.96, 6.674, 15.846], [5.835, 3.608, 12.876]]}, "notes_on_the_results": {"known_limit": "Where our DFT code holds a lanthanide's 4f shell in the core, it uses pslibrary's PAW files with an added f projector. That projector was set by agreement with VASP, so a repeat in VASP isn't wholly independent. "}, "run_times": ["melt and quench of 2 cells with the learned potential PET-MAD, 64 runs (164 atoms): 2,799 to 5,466 s each on 4 vCPUs (AMD EPYC, Intel Xeon).", "r²SCAN relaxation in our DFT code, 128 runs (164 atoms): 192 to 1,588 s each on 16 vCPUs (AMD EPYC, Intel Xeon).", "HSE06 single point in our DFT code, 4 runs (164 atoms): 889 to 1,066 s each on 16 vCPUs (Intel Xeon)."]}